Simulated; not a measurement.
{"formula": "SrCaAuSi3", "space_group": "Fmmm", "property": "plasma frequency and Fermi velocity", "method": {"name": "r²SCAN", "program": "The DFT code and BoltzTraP2 26.3.1", "known_error": "In our tests on 28 metals, its plasma frequencies missed the measured ones by 13% in the median and were mostly too high, most of all in the magnets Fe and FeSn, at 1.7 and 2.6 times the measured."}, "notes": ["BoltzTraP2 interpolated the bands from 152 irreducible k-points. The sums over the Fermi surface are at 300 K, without spin–orbit coupling. The plasma frequency is Drude's, unscreened. All electrons are taken to have one mean free path λ, which isn't calculated. Correlations that make electrons heavier are left out."], "values": {"plasma_frequency_eV": 1.89, "rms_fermi_velocity_1e5_m_per_s": 5.12, "resistivity_times_mean_free_path_1e-16_ohm_m2": 71.4, "lowest_plasma_frequency_eV": 1.49, "highest_plasma_frequency_eV": 2.38, "resistivity_times_mean_free_path_along_best_axis_1e-16_ohm_m2": 46.8, "resistivity_times_mean_free_path_along_worst_axis_1e-16_ohm_m2": 115}, "structure": {"cell": {"a": 8.299, "b": 9.032, "c": 14.375}, "sites": [["Sr", "8f", 0.25, 0.25, 0.25], ["Ca", "8h", 0, 0.2475, 0], ["Au", "8i", 0, 0, 0.3357], ["Si", "8i", 0, 0, 0.1626], ["Si", "16n", 0.2455, 0, 0.0806]], "relaxed_in": "r²SCAN", "starting_structure": "a calculated one from the Open Quantum Materials Database"}, "ground_state": {"method": "r²SCAN", "program": "dft", "energy_above_hull_meV_per_atom": 11, "magnetic_order": "none"}, "notes_on_the_results": {"notes": ["The plasma frequency is 2.38 eV along a, 1.69 along c and 1.49 along b, with a root mean square of 1.89. On their own k-mesh, these sums have 0.12 states per eV and atom at the Fermi level.", "The resistivity times λ is 46.8 × 10⁻¹⁶ Ω m² along a, 83.9 along c and 115 along b, with a harmonic mean of 71.4."]}, "run_times": {"this_property": ["r²SCAN single point with band energies, 3 runs (12 atoms, 189 k-points): from 12 s (bands at 62 k-points) to 26 s (bands at 320 k-points) on 16 vCPUs (AMD EPYC), summing to 53 s.", "BoltzTraP2, band interpolation and Boltzmann transport, 2 runs (12 atoms, 5 bands): 3 s (62 irreducible k-points) and 4 s (152 irreducible k-points) on 4 vCPUs (AMD EPYC).", "Together these used 15 vCPU-minutes."]}}